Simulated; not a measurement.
{"formula": "Ag3Sn", "space_group": "Pmmn", "property": "dilute substitutional solute", "of": {"solute": "V"}, "method": {"name": "r²SCAN supercell, relaxed in a fixed cell and corrected for its strain", "program": "dft", "known_error": "In pure non-magnetic metals, plain r²SCAN missed 22 measured heats of solution by 0.13 eV on average and up to 0.5, 32 changes of volume by 0.6 Å³ and up to 3.8, with transition metals' the worst, and 18 bindings with a vacancy by 0.07 eV and up to 0.2, and all three heats at saturation were 0.3 to 0.7 eV too high; no compound was checked."}, "notes": ["One atom of V took the place of one of Ag or Sn in a supercell of 48 atoms that repeats every 9.3 Å, and the atoms were relaxed in the fixed cell. Each of three unlike sites was calculated.", "No site between the atoms was calculated. Each relaxation kept its starting symmetry, so a lower form with less would have been missed. Zero-point motion and the entropy of vibrations are left out.", "An element's sites are numbered in the order in which the structure lists them.", "The values leave out spin–orbit coupling.", "The remaining notes are on the crystal's structure and ground state.", "r²SCAN puts grey tin, the reference for Sn, about 0.1 eV per atom too far below white tin, the metal (against the real difference in Mehl et al., arXiv:2010.07168). So a metal's formation energy can be about 0.1 eV too high for each Sn atom, as our fit to measured intermetallics also finds, with a wide scatter. That changes its energy above the hull only where elemental Sn is a competing phase."], "values": {"replaces": "Ag", "site": ["Ag", "2a", 0.25, 0.25, 0.1731], "heat_of_solution_from_its_element_eV": 0.59, "chemical_potential_of_the_replaced_atom_for_that_heat_from_its_element_eV": 0.0, "heat_of_solution_at_saturation_eV": 0.85, "change_of_volume_Å3_per_solute_atom": -1.4, "solute_moment_μB": 2.7}, "structure": {"origin_choice": 2, "cell": {"a": 4.801, "b": 6.005, "c": 5.219}, "sites": [["Ag", "2a", 0.25, 0.25, 0.1731], ["Ag", "4e", 0.25, 0.0004, 0.6623], ["Sn", "2b", 0.25, 0.75, 0.1679]], "relaxed_in": "r²SCAN", "starting_structure": "a measured one from the Crystallography Open Database"}, "ground_state": {"method": "r²SCAN", "program": "dft", "energy_above_hull_meV_per_atom": 19, "magnetic_order": "none"}, "notes_on_the_results": {"notes": ["Its heat of solution on Ag1 is 0.59 eV, counted from bcc V (space group Im-3m). That is for the growth of the host that favours the solute most, with a chemical potential, counted from the element at 0 K, of 0.00 eV for Ag, in equilibrium with elemental Sn. It would be 0.60 eV on Ag2 and 1.24 eV on Sn, in the growth that favours each. At saturation the heat on Ag1 is 0.85 eV, with chemical potentials, counted from the elements at 0 K, of −0.26 eV for V and 0.00 eV for Ag, in equilibrium with elemental Ag and solid V₂Sn from OQMD. The higher that is, the less dissolves.", "Relaxing moves the nearest atoms: 8 Ag by 0.01 Å outwards on average; 4 Sn by 0.05 Å inwards on average. By the cell's stress and the host's bulk modulus, each atom of V would shrink the crystal by 1.4 Å³, or 7% of a mean atom's volume. The V has a moment of 2.71 μB. A real solute's may fluctuate or be screened, which this calculation can't show, and its size and heat depend on it."]}, "run_times": {"this_property": ["Choice of a supercell: 3 s on 16 vCPUs (Intel Xeon).", "r²SCAN single point, 9 runs: from 12 s (8 atoms, 1,134 k-points) to 9.7 min (48 atoms, 189 k-points, spin-polarised) on 16 vCPUs (AMD EPYC), summing to 27 min.", "r²SCAN single point (48 atoms, 189 k-points, spin-polarised): 8.0 min on 32 vCPUs (AMD EPYC).", "r²SCAN relaxation in a fixed cell, 9 runs (48 atoms, 18 k-points): from 40 s (4 steps) to 2.8 min (spin-polarised, 4 steps) on 16 vCPUs (AMD EPYC), summing to 13 min.", "Together these used 15 vCPU-hours.", "Its runs, timed or not, include those on the perfect crystal, but not any shared ones behind its elements' energies and its competing phases."]}}